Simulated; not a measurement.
{"formula": "CaLa3Ga4", "space_group": "P4/mmm", "property": "electric field gradients and quadrupole couplings", "method": {"name": "r²SCAN", "program": "dft", "known_error": "In our tests on 74 crystals, 83 quadrupole couplings of various elements lay typically 10% from the measured ones, and within 25% four times in five, though small ones can be far off."}, "notes": ["The gradients are for atoms at rest. Vzz is the tensor's principal value of largest size. A coupling is the size of eQVzz/h, for the isotope's tabulated quadrupole moment Q (Stone, IAEA, INDC(NDS)-0833, 2021). A site's number counts its element's sites in the structure's order."], "caution": "Some of these results are doubtful; see the notes after them.", "structure": {"cell": {"a": 5.277, "c": 7.559}, "sites": [["Ca", "1a", 0, 0, 0], ["La", "1b", 0, 0, 0.5], ["La", "1c", 0.5, 0.5, 0], ["La", "1d", 0.5, 0.5, 0.5], ["Ga", "4i", 0, 0.5, 0.2433]], "relaxed_in": "r²SCAN", "starting_structure": "a calculated one from the Alexandria database"}, "values": {"sites": {"Ca": {"Vzz_1e21_V_per_m2": 0.24, "asymmetry": 0.0, "isotope": "43Ca", "quadrupole_coupling_size_MHz": 0.236, "highest_NQR_line_MHz": 0.051}, "La1": {"Vzz_1e21_V_per_m2": -0.43, "asymmetry": 0.0, "isotope": "139La", "quadrupole_coupling_size_MHz": 2.15, "highest_NQR_line_MHz": 0.461}, "La2": {"Vzz_1e21_V_per_m2": -1.61, "asymmetry": 0.0, "isotope": "139La", "quadrupole_coupling_size_MHz": 8.02, "highest_NQR_line_MHz": 1.72}, "La3": {"Vzz_1e21_V_per_m2": -3.38, "asymmetry": 0.0, "isotope": "139La", "quadrupole_coupling_size_MHz": 16.9, "highest_NQR_line_MHz": 3.61}, "Ga": {"Vzz_1e21_V_per_m2": 1.24, "asymmetry": 0.4, "Vzz_axis": "at right angles to c", "isotope": "69Ga", "quadrupole_coupling_size_MHz": 5.12, "highest_NQR_line_MHz": 2.63}}}, "ground_state": {"method": "r²SCAN", "program": "dft", "energy_above_hull_meV_per_atom": 89, "magnetic_order": "none"}, "notes_on_the_results": {"notes": ["At Ga, a coarser mesh of k-points changes the gradient by 5%.", "By Löwdin's projections, Ga's p orbital along the axis of Vzz holds 0.73 electrons, and the two across it 0.72 each on average. These counts move charge from anions to cations, so they compare only between sites with like neighbours, and to about 0.03 electron. In our tests an imbalance of under 0.2 electron followed the gradient poorly.", "At Ca, La1, La2 and La3, a coarser mesh of k-points may change the gradient by up to a quarter, or by 0.04 × 10²¹ V/m² where it is small."]}, "run_times": {"this_property": ["r²SCAN single point with electric field gradients (8 atoms, 1,936 k-points): 14 s on 16 vCPUs (AMD EPYC).", "r²SCAN single point with electric field gradients (8 atoms, 864 k-points): 26 s on 4 vCPUs (AMD EPYC).", "r²SCAN single point (8 atoms, 400 k-points): 23 s on 4 vCPUs (AMD EPYC).", "Together these used 7.0 vCPU-minutes."]}}